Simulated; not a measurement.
{"material": "amorphous As₂₀Ge₁₄Se₆₆", "nominal_atomic_percent": {"As": 20.0, "Ge": 14.0, "Se": 66.0}, "how_its_cells_were_made": "A learned potential (a NEP) cooled 6 melts of about 100 atoms (starting temperature 1200 K) at 0.7 K/ps, under 0.3 GPa, and another, PET-MAD, annealed them. VASP, in r²SCAN+rVV10 without spin, then relaxed each glass's atoms and volume at 0 K. The melts were cooled under a load, which was chosen to bring six trial glasses near their measured densities. So fast a quench leaves more disorder than a real glass has, and the composition may really crystallise or unmix.", "cells": 6, "density": {"method": "The volume that VASP's r²SCAN+rVV10 gave after the learned potential's quench.", "known_error": "It was about 4% under the measured density in 32 chalcogenide glasses and films.", "g_per_cm3": 4.21}, "thermal_conductivity": {"method": "Calculated by the harmonic theory of Allen and Feldman, in r²SCAN+rVV10 without spin, by our plane-wave PAW DFT code. That relaxed each cell's atoms again at its volume, to 0.003 eV/Å, and found its force constants by perturbation theory, at 300 eV and Γ. They were interpolated to 4×4×4 wavevectors, with the long-ranged forces of the Born charges. A mode's diffusivity sums its couplings to the others by the heat flux, and we gave that sum's delta function a Gaussian's standard deviation of 0.39 to 0.4 meV, which is four spacings of the lower half of the modes. The modes have Bose–Einstein statistics, and the structure is frozen at every temperature. Anharmonicity, the long free paths of sound waves, any electrons' heat and a film's interfaces are left out.", "known_error": "It usually reads low, and it failed its check on changes. For about 35 chalcogenide glasses and films at room temperature, it gave a median of about 0.75 of the measured value, and 0.6 to 1.15 for eight in ten. Most bulk selenides read about 0.7, as did Ge₂Sb₂Te₅, the best-measured film, while one laboratory's films and two Te-rich glasses mostly read high. It followed the changes among bulk Ge–Ga–Se glasses, but among like tellurides it did worse than assuming none. Other temperatures are unchecked, and many such glasses soften or crystallise below 600 K.", "numerical_tests": "In tests on about ten chalcogenide cells, another k-point moved the value at 300 K by up to 4%, and the recommended 500 eV by about 1% at most. Leaving out the Born charges' forces lowered it by 2 to 6%. VASP's force constants, with our own sum, gave 7% more in one cell. Twice the atoms moved GeSe₂'s by −1 ± 3%.", "cautions": ["Some of these results are doubtful; see the notes after them."], "at_300_k_w_per_m_k": 0.14, "its_standard_error_over_the_cells": 0.003, "by_cell_at_300_k_w_per_m_k": {"1": 0.153, "2": 0.139, "3": 0.141, "4": 0.139, "5": 0.129, "6": 0.137}, "thermal_diffusivity_at_300_k_mm2_per_s": 0.109, "by_temperature_w_per_m_k": {"100 K": 0.125, "150 K": 0.133, "200 K": 0.137, "250 K": 0.139, "300 K": 0.14, "400 K": 0.141, "500 K": 0.141, "600 K": 0.142}, "notes_on_the_results": {"cautions": ["In cell 2, some interpolated modes away from Γ are imaginary, and are left out."]}}, "minimum_thermal_conductivity": {"method": "Cahill and Pohl's formula, for comparison, with the speeds of sound from Voigt's averages of VASP's r²SCAN+rVV10 elastic constants. For those a learned potential proposed how the ions follow a strain.", "known_error": "It reads high. For about 35 chalcogenides, the value at 300 K was a median 1.3 times the measured one, and 1.1 to 2.1 for eight in ten. Such cells' Young's moduli average about 14% under the measured ones, so the speeds are probably a little low.", "longitudinal_and_transverse_speeds_km_per_s": [2.05, 1.09], "at_300_k_w_per_m_k": 0.24, "at_high_temperature_w_per_m_k": 0.24}, "thermodynamics": {"method": "Our harmonic sums over the same r²SCAN+rVV10 modes of our DFT code, at constant volume.", "known_error": "They weren't checked against measurements. They leave out anharmonicity, expansion, the glass transition and the configurational entropy.", "heat_capacity_j_per_g_k": {"100 K": 0.22, "150 K": 0.264, "200 K": 0.286, "250 K": 0.298, "300 K": 0.305, "400 K": 0.313, "500 K": 0.316, "600 K": 0.318}, "vibrational_entropy_at_300_k_j_per_k_and_mole_of_atoms": 41.2, "zero_point_energy_mev_per_atom": 27.4}, "vibrations": {"method": "Our sums over the same harmonic r²SCAN+rVV10 modes and Allen–Feldman diffusivities of our DFT code, with the cells pooled. A participation ratio is 1 where all atoms share a mode's energy equally.", "known_error": "They weren't checked against measurements. In four cells of various glasses, VASP's wavenumbers agreed within about 5 cm⁻¹ (root mean square). So small a cell describes the lowest band poorly, and overstates a localised mode's participation ratio.", "columns": ["per cent of the modes", "their mean diffusivity in mm²/s", "per cent of the conductivity at 300 K", "their mean participation ratio at Γ", "per cent of the infrared intensity at Γ, by the Born charges of every cell"], "by_wavenumber_per_cm": {"0 to 20": [3.4, 0.407, 13.6, 0.42, 0.2], "20 to 40": [8.8, 0.273, 23.3, 0.47, 0.8], "40 to 60": [9.8, 0.191, 18.1, 0.45, 1.4], "60 to 80": [10.3, 0.146, 14.4, 0.43, 2.2], "80 to 100": [10.0, 0.113, 10.9, 0.42, 2.6], "100 to 120": [8.4, 0.082, 6.5, 0.36, 3.3], "120 to 140": [5.4, 0.05, 2.6, 0.28, 1.5], "140 to 160": [2.8, 0.02, 0.5, 0.14, 1.7], "160 to 180": [0.3, 0.003, 0.0, 0.04, 0.7], "180 to 200": [3.3, 0.012, 0.3, 0.09, 4.4], "200 to 220": [5.0, 0.027, 1.2, 0.13, 17.4], "220 to 240": [8.3, 0.035, 2.5, 0.16, 21.8], "240 to 260": [7.8, 0.037, 2.5, 0.19, 16.7], "260 to 280": [7.7, 0.03, 2.0, 0.18, 10.5], "280 to 300": [5.3, 0.026, 1.1, 0.13, 8.0], "300 to 320": [3.2, 0.017, 0.4, 0.09, 6.0], "320 to 340": [0.2, 0.003, 0.0, 0.04, 0.4], "340 to 360": [0.1, 0.001, 0.0, 0.02, 0.2]}}, "dielectric_response": {"method": "Perturbation theory in r²SCAN+rVV10 by our DFT code, on one shifted k-point, with the ions' part from the harmonic modes at Γ. One soft mode can dominate that part in a cell, so these are medians over every cell.", "known_error": "These weren't checked against measurements, and defect levels in a quenched cell's gap can inflate them. In 99 chalcogenide cells the electronic constant was a median 6% above that of a method in VASP, and the static one 9%. In cell 4, the program warned that the k-points may be too few for this response.", "electronic_dielectric_constant": 6.97, "static_dielectric_constant": 9.88, "mean_born_charges_e": {"As": 1.62, "Ge": 2.4, "Se": -1.0}}, "run_times": ["r²SCAN+rVV10 relaxation, perturbation theory with a field and Allen–Feldman sums in our DFT code, 6 runs (100 atoms): 1,072 to 1,264 s each on 16 vCPUs (AMD EPYC)."]}